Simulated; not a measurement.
{"series": "A free film of monoclinic (P2₁/c) HfO2 with (111) faces, 3 layers of cations thick, bare", "what_changes": "the strain", "about": "These values are gathered from the members' own records, and the series may have further members that aren't given here. A pair of members is compared in the methods that have both. The methods disagree on it if two put it in opposite orders, each by more than any stated margin, and it's otherwise too close to tell if one is within that margin. Signs are counted likewise. A percentage is null where the mean size is within the margin. Agreement between methods doesn't show that they're right.", "quantities": [{"quantity": "the mean surface energy of its two faces, in J/m²", "methods_and_checks": ["Single points, in VASP unless another code is named, on r²SCAN+rVV10 structures that the learned potential PET-MAD searched, at 0 K with static nuclei. One-shot HSE06 is HSE06's energy and levels on r²SCAN+rVV10's orbitals, without self-consistency. r²SCAN+rVV10's bare surface energies, as means over Wulff shapes, against 17 measured on oxides, nearly all by calorimetry on powders: 28% off on average (our mark is 25%), and 7 are too large in size; the changes between them are 79% off (mark 50%), and 37 of 49 go the right way. This missed our marks. The measurements disagree too: monoclinic ZrO2 has 3.45 J/m² by its heat of solution (Radha et al., 2009), and 1.93 by that of adsorbing water (Drazin and Castro, 2015). r²SCAN+rVV10's shifts of the outer atoms, against 18 from diffraction on TiO2, Al2O3, MgO and ZnO: 64% off on average (our mark is 40%), and 12 are too large in size; 16 of 18 have the right sign. This missed our marks. A search with twice the effort, from another seed, found a lower form, by over 0.02 J/m², in 0 of 40 bare films that keep their phase. The largest gain was 0.00 J/m², or 0% of their mean surface energy. The records give the forms so found, but a film with no such start may have missed as much."], "members": [{"member": "at its crystal's own lattice", "r²SCAN+rVV10": 1.705, "r²SCAN": 1.468, "PBEsol": 1.383, "LDA": 1.626, "one-shot HSE06": 1.334, "HSE06": 1.33}, {"member": "with its lattice free", "r²SCAN+rVV10": 1.597, "r²SCAN": 1.378, "PBEsol": 1.288, "LDA": 1.48, "one-shot HSE06": 1.234, "HSE06": 1.23}], "agreement": {"margin": 0.02, "all methods": {"on_each_member's_sign": {"agree": 2, "disagree": 0}, "on_each_pair's_order": {"agree": 1, "disagree": 0}}, "r²SCAN against r²SCAN+rVV10": {"on_each_member's_sign": {"agree": 2, "disagree": 0}, "on_each_pair's_order": {"agree": 1, "disagree": 0}, "mean_difference": -0.228, "mean_absolute_difference_as_percent_of_the_mean_size": 13.8, "mean_absolute_difference_in_changes_between_members_as_percent_of_their_mean_size": 16.7}, "PBEsol against r²SCAN+rVV10": {"on_each_member's_sign": {"agree": 2, "disagree": 0}, "on_each_pair's_order": {"agree": 1, "disagree": 0}, "mean_difference": -0.316, "mean_absolute_difference_as_percent_of_the_mean_size": 19.1, "mean_absolute_difference_in_changes_between_members_as_percent_of_their_mean_size": 12.0}, "LDA against r²SCAN+rVV10": {"on_each_member's_sign": {"agree": 2, "disagree": 0}, "on_each_pair's_order": {"agree": 1, "disagree": 0}, "mean_difference": -0.098, "mean_absolute_difference_as_percent_of_the_mean_size": 5.9, "mean_absolute_difference_in_changes_between_members_as_percent_of_their_mean_size": 35.2}, "one-shot HSE06 against r²SCAN+rVV10": {"on_each_member's_sign": {"agree": 2, "disagree": 0}, "on_each_pair's_order": {"agree": 1, "disagree": 0}, "mean_difference": -0.367, "mean_absolute_difference_as_percent_of_the_mean_size": 22.2, "mean_absolute_difference_in_changes_between_members_as_percent_of_their_mean_size": 7.4}, "HSE06 against r²SCAN+rVV10": {"on_each_member's_sign": {"agree": 2, "disagree": 0}, "on_each_pair's_order": {"agree": 1, "disagree": 0}, "mean_difference": -0.371, "mean_absolute_difference_as_percent_of_the_mean_size": 22.5, "mean_absolute_difference_in_changes_between_members_as_percent_of_their_mean_size": 7.4}}}, {"quantity": "the film's energy over the compound's usual crystal, in meV per cation", "methods_and_checks": ["Single points, in VASP unless another code is named, on r²SCAN+rVV10 structures that the learned potential PET-MAD searched, at 0 K with static nuclei. One-shot HSE06 is HSE06's energy and levels on r²SCAN+rVV10's orbitals, without self-consistency. r²SCAN+rVV10's bare surface energies, as means over Wulff shapes, against 17 measured on oxides, nearly all by calorimetry on powders: 28% off on average (our mark is 25%), and 7 are too large in size; the changes between them are 79% off (mark 50%), and 37 of 49 go the right way. This missed our marks. The measurements disagree too: monoclinic ZrO2 has 3.45 J/m² by its heat of solution (Radha et al., 2009), and 1.93 by that of adsorbing water (Drazin and Castro, 2015). r²SCAN+rVV10's shifts of the outer atoms, against 18 from diffraction on TiO2, Al2O3, MgO and ZnO: 64% off on average (our mark is 40%), and 12 are too large in size; 16 of 18 have the right sign. This missed our marks. A search with twice the effort, from another seed, found a lower form, by over 0.02 J/m², in 0 of 40 bare films that keep their phase. The largest gain was 0.00 J/m², or 0% of their mean surface energy. The records give the forms so found, but a film with no such start may have missed as much."], "members": [{"member": "at its crystal's own lattice", "r²SCAN+rVV10": 861.9, "r²SCAN": 742.3, "PBEsol": 699.3, "LDA": 822.1, "one-shot HSE06": 674.3, "HSE06": 672.4}, {"member": "with its lattice free", "r²SCAN+rVV10": 807.4, "r²SCAN": 696.5, "PBEsol": 651.2, "LDA": 748.3, "one-shot HSE06": 623.6, "HSE06": 621.7}], "agreement": {"margin": 5.0, "all methods": {"on_each_member's_sign": {"agree": 2, "disagree": 0}, "on_each_pair's_order": {"agree": 1, "disagree": 0}}, "r²SCAN against r²SCAN+rVV10": {"on_each_member's_sign": {"agree": 2, "disagree": 0}, "on_each_pair's_order": {"agree": 1, "disagree": 0}, "mean_difference": -115.0, "mean_absolute_difference_as_percent_of_the_mean_size": 13.8, "mean_absolute_difference_in_changes_between_members_as_percent_of_their_mean_size": 16.0}, "PBEsol against r²SCAN+rVV10": {"on_each_member's_sign": {"agree": 2, "disagree": 0}, "on_each_pair's_order": {"agree": 1, "disagree": 0}, "mean_difference": -159.0, "mean_absolute_difference_as_percent_of_the_mean_size": 19.1, "mean_absolute_difference_in_changes_between_members_as_percent_of_their_mean_size": 11.7}, "LDA against r²SCAN+rVV10": {"on_each_member's_sign": {"agree": 2, "disagree": 0}, "on_each_pair's_order": {"agree": 1, "disagree": 0}, "mean_difference": -49.4, "mean_absolute_difference_as_percent_of_the_mean_size": 5.9, "mean_absolute_difference_in_changes_between_members_as_percent_of_their_mean_size": 35.4}, "one-shot HSE06 against r²SCAN+rVV10": {"on_each_member's_sign": {"agree": 2, "disagree": 0}, "on_each_pair's_order": {"agree": 1, "disagree": 0}, "mean_difference": -186.0, "mean_absolute_difference_as_percent_of_the_mean_size": 22.2, "mean_absolute_difference_in_changes_between_members_as_percent_of_their_mean_size": 7.0}, "HSE06 against r²SCAN+rVV10": {"on_each_member's_sign": {"agree": 2, "disagree": 0}, "on_each_pair's_order": {"agree": 1, "disagree": 0}, "mean_difference": -188.0, "mean_absolute_difference_as_percent_of_the_mean_size": 22.5, "mean_absolute_difference_in_changes_between_members_as_percent_of_their_mean_size": 7.0}}}, {"quantity": "the film's gap, in eV", "methods_and_checks": ["Single points, in VASP unless another code is named, on r²SCAN+rVV10 structures that the learned potential PET-MAD searched, at 0 K with static nuclei. One-shot HSE06 is HSE06's energy and levels on r²SCAN+rVV10's orbitals, without self-consistency. The crystals' ionisation energies in HSE06, one-shot or self-consistent, against 9 from photoemission on oxides and GaN: 7% off on average (our mark is 10%), and 3 are too large in size; the changes between them are 71% off (mark 50%), and 24 of 27 go the right way. This missed our marks. A search with twice the effort, from another seed, found a lower form, by over 0.02 J/m², in 0 of 40 bare films that keep their phase. The largest gain was 0.00 J/m², or 0% of their mean surface energy. The records give the forms so found, but a film with no such start may have missed as much. One-shot gaps are wider than self-consistent ones by 10% in TiO2, 32% in CeO2, and within 5% of them in our other compounds that had both."], "members": [{"member": "at its crystal's own lattice", "r²SCAN+rVV10": 4.55, "one-shot HSE06": 5.76, "HSE06": 5.64}, {"member": "with its lattice free", "r²SCAN+rVV10": 4.69, "one-shot HSE06": 5.92, "HSE06": 5.8}], "agreement": {"margin": 0.05, "all methods": {"on_each_member's_sign": {"agree": 2, "disagree": 0}, "on_each_pair's_order": {"agree": 1, "disagree": 0}}, "one-shot HSE06 against r²SCAN+rVV10": {"on_each_member's_sign": {"agree": 2, "disagree": 0}, "on_each_pair's_order": {"agree": 1, "disagree": 0}, "mean_difference": 1.22, "mean_absolute_difference_as_percent_of_the_mean_size": 26.4, "mean_absolute_difference_in_changes_between_members_as_percent_of_their_mean_size": 14.3}, "HSE06 against r²SCAN+rVV10": {"on_each_member's_sign": {"agree": 2, "disagree": 0}, "on_each_pair's_order": {"agree": 1, "disagree": 0}, "mean_difference": 1.1, "mean_absolute_difference_as_percent_of_the_mean_size": 23.8, "mean_absolute_difference_in_changes_between_members_as_percent_of_their_mean_size": 14.3}}}, {"quantity": "the crystal's ionisation energy through the film's faces, as their mean, in eV", "methods_and_checks": ["Single points, in VASP unless another code is named, on r²SCAN+rVV10 structures that the learned potential PET-MAD searched, at 0 K with static nuclei. One-shot HSE06 is HSE06's energy and levels on r²SCAN+rVV10's orbitals, without self-consistency. The crystals' ionisation energies in HSE06, one-shot or self-consistent, against 9 from photoemission on oxides and GaN: 7% off on average (our mark is 10%), and 3 are too large in size; the changes between them are 71% off (mark 50%), and 24 of 27 go the right way. This missed our marks. A search with twice the effort, from another seed, found a lower form, by over 0.02 J/m², in 0 of 40 bare films that keep their phase. The largest gain was 0.00 J/m², or 0% of their mean surface energy. The records give the forms so found, but a film with no such start may have missed as much. One-shot gaps are wider than self-consistent ones by 10% in TiO2, 32% in CeO2, and within 5% of them in our other compounds that had both."], "members": [{"member": "at its crystal's own lattice", "r²SCAN+rVV10": 7.37, "one-shot HSE06": 8.11, "HSE06": 8.07}, {"member": "with its lattice free", "r²SCAN+rVV10": 7.37, "one-shot HSE06": 8.1, "HSE06": 8.07}], "agreement": {"margin": 0.05, "all methods": {"on_each_member's_sign": {"agree": 2, "disagree": 0}, "on_each_pair's_order": {"agree": 0, "disagree": 0, "too_close_to_tell": 1}}, "one-shot HSE06 against r²SCAN+rVV10": {"on_each_member's_sign": {"agree": 2, "disagree": 0}, "on_each_pair's_order": {"agree": 0, "disagree": 0, "too_close_to_tell": 1}, "mean_difference": 0.735, "mean_absolute_difference_as_percent_of_the_mean_size": 10.0, "mean_absolute_difference_in_changes_between_members_as_percent_of_their_mean_size": null}, "HSE06 against r²SCAN+rVV10": {"on_each_member's_sign": {"agree": 2, "disagree": 0}, "on_each_pair's_order": {"agree": 0, "disagree": 0, "too_close_to_tell": 1}, "mean_difference": 0.7, "mean_absolute_difference_as_percent_of_the_mean_size": 9.5, "mean_absolute_difference_in_changes_between_members_as_percent_of_their_mean_size": null}}}]}